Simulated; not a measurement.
{"formula": "Pb2OsO5(OH)", "space_group": "Cm", "property": "Mössbauer parameters", "of": {"nucleus": "189Os"}, "method": {"name": "r²SCAN", "program": "dft", "known_error": "These runs use the DFT code's usual PAW data, as the ground state did."}, "notes": ["The parameters are for atoms at rest. Velocities are for the γ ray of 36.2 keV. The coupling is eQVzz, for the ground level's tabulated quadrupole moment Q of +860 mb (Stone, IAEA, INDC(NDS)-0833, 2021).", "The hyperfine field rests on the calculated magnetic order, leaves out its orbital and dipolar parts, which can be as large, and isn't given as a value. It has hardly been tested at this nucleus, and may be several times off.", "The isomer shift is against a source of ¹⁸⁹Ir, from the density at the nucleus by a straight line that is fitted to the measured shifts of 5 sites. So few sites, none of them in an alloy, make the known error itself unsure, and three of them are complex ions, which we calculated in salts of our own choice. We haven't compared this nucleus's calculated couplings with measured ones.", "Spin–orbit coupling is left out, which can move the gradients at and beside Pb and Os. In our tests it moved some heavy elements' by next to nothing, and Bi's in Bi₂Se₃ by over half.", "The gradients are those of the magnetic state, whose order, uneven filling of the orbitals or slight distortion can give a site a gradient or an asymmetry that the structure's symmetry forbids.", "The gradient at Os depends on how its open d shell is filled, which spin–orbit coupling, left out here, can change. In our tests on four salts of Fe with nearly degenerate d orbitals, the splittings were mostly 1.6 to 3 times too large.", "Where the asymmetry is near 1, the signs and Vzz's axis say little.", "The remaining notes are on the crystal's structure and ground state.", "With spin–orbit coupling a gap in r²SCAN is usually too narrow, so it needn't be nearer the real one than the gap without.", "r²SCAN can choose the wrong magnetic order, or give one to a crystal that really has none."], "caution": "The crystal's structure or ground state is in some doubt; see the notes after the results.", "values": {"sites": {"Os": {"isomer_shift_mm_per_s": -1.8, "quadrupole_coupling_mm_per_s": 19.76, "Vzz_1e21_V_per_m2": 27.7, "asymmetry": 0.95, "Vzz_axis": "at 44° to its shortest bond (to O)", "contact_hyperfine_field_T": null}}}, "structure": {"cell": {"a": 7.567, "b": 9.191, "c": 5.213, "beta": 130.7}, "sites": [["Pb", "4b", 0, 0.2042, 0], ["Os", "2a", 0.4647, 0, 0.3871], ["O", "2a", 0.1391, 0, 0.8646], ["O", "2a", 0.2169, 0, 0.3913], ["O", "2a", 0.5686, 0, 0.1719], ["O", "2a", 0.7337, 0, 0.8253], ["O", "4b", 0.4473, 0.2067, 0.3936], ["H", "2a", 0.1585, 0, 0.6968]], "relaxed_in": "r²SCAN", "starting_structure": "a calculated one from the Alexandria database"}, "ground_state": {"method": "r²SCAN", "program": "dft", "energy_above_hull_meV_per_atom": 0, "magnetic_order": "antiferromagnetic"}, "notes_on_the_results": {"notes": ["At Os the calculation gives a contact hyperfine field of size 25.7 T.", "By Löwdin's projections in the DFT code, Os's d orbitals hold 5.54 electrons, and dxy + dx²−y² − (dxz + dyz)/2 − dz² is +0.11, with z along the axis of Vzz. These counts move charge from anions to cations, so they compare only between sites with like neighbours, and to about 0.03 electron. A positive imbalance makes Vzz more positive, but uneven p orbitals, which aren't counted, often outweigh it.", "The remaining notes are on the crystal's structure and ground state.", "In r²SCAN, a gap as narrow as this crystal's is often half the real one, or less."]}, "run_times": {"this_property": ["r²SCAN single point with electric field gradients (20 atoms, 192 k-points, spin-polarised): 3.8 min on 4 vCPUs (Intel Xeon).", "r²SCAN single point (20 atoms, 192 k-points, spin-polarised): 86 s on 16 vCPUs (Intel Xeon).", "Together these used 38 vCPU-minutes."]}}